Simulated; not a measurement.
{"formula": "RbBiPo2", "space_group": "R-3m", "property": "spin–orbit splittings at the band edges", "method": {"name": "r²SCAN with spin–orbit coupling", "program": "dft", "known_error": "In our tests on 11 semiconductors with no atom heavier than tellurium, r²SCAN's split-off energies were typically 5% under the measured ones (in Carrier and Wei, arXiv:cond-mat/0403409), while its gaps are usually too narrow, and its spin splittings have had only one test against measurement (Sakano et al., arXiv:1205.3005)."}, "notes": ["The bands, and so the gap, were made self-consistent with spin–orbit coupling, with no atom moved.", "The remaining notes are on the crystal's structure and ground state.", "Nearly all the compounds of Po from which the hull is built are copies of like elements' compounds, so a missing competing phase is likelier than usual.", "Without spin–orbit coupling, the gap in r²SCAN+rVV10 of a compound of Pb, Bi or Po can be far wider than the real one, as it is in PbTe and Bi₂Te₃.", "With spin–orbit coupling a gap in r²SCAN+rVV10 is usually too narrow, so it needn't be nearer the real one than the gap without."], "structure": {"cell": {"a": 4.66, "c": 26.093}, "sites": [["Rb", "3a", 0, 0, 0], ["Bi", "3b", 0, 0, 0.5], ["Po", "6c", 0, 0, 0.2355]], "relaxed_in": "r²SCAN+rVV10", "starting_structure": "a guess, made by putting other elements into another crystal's structure, with its cell estimated from like compounds, by learned potentials and a fit to DFT's volumes"}, "values": {"r²SCAN_gap_without_the_coupling_eV": 0.76, "r²SCAN_gap_with_the_coupling_eV": 0.0}, "ground_state": {"method": "r²SCAN+rVV10", "program": "dft", "energy_above_hull_meV_per_atom": 0, "magnetic_order": "none"}, "notes_on_the_results": {"notes": ["With the coupling any gap is under 0.05 eV in this functional, so there are no band edges to tell of.", "The remaining notes are on the crystal's structure and ground state.", "Spin–orbit coupling takes the ground state's density of states at the Fermi level from 0.00 to 0.10 per eV per atom."]}, "run_times": {"this_property": ["r²SCAN single point, 2 runs (4 atoms): 6 s (64 k-points) and 11 s (256 k-points) on 4 vCPUs (Intel Xeon).", "r²SCAN single point with band energies, 2 runs (4 atoms, 196 k-points): 12 s (bands at 18 k-points) and 16 s (bands at 95 k-points) on 4 vCPUs (Intel Xeon).", "r²SCAN+SOC single point with band energies (4 atoms, 100 k-points, with a search for the band edges over many further k-points): 53 s on 16 vCPUs (Intel Xeon).", "Together these used 17 vCPU-minutes."]}}